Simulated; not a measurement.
{"step": "CH3C(CH2)CHC(CH2)(CH3)O* → dmpd* + O*", "abbreviations": {"dmpd": "2,4-dimethylpentadienyl, C7H11"}, "face": "Ru(10-15)", "about": "Part of a network of reactions for the thermal atomic layer deposition of Ru on itself. The slab was cut from the crystal at rev-vdW-DF2's lattice (a = 2.711, c = 4.276 Å), and is 7.2 Å thick, with its lowest 50% of atoms held. It has narrow (0001) terraces, between steps of both close-packed sorts. In rev-vdW-DF2's tests of this slab with Cl, CO and an adatom, a finer k-mesh than the energies' moved an energy of adsorption by up to 0.01 eV (0.6%), a wider cell (where the site was the same) by 0.01 eV (0.6%), and more held layers by 0.13 eV (7.0%), where the percentages are of those energies' mean size.", "method": "Plane-wave PAW DFT in our DFT code. rev-vdW-DF2 made the structures and vibrations, from starts that learned potentials proposed, and r²SCAN+rVV10, optB88-vdW and RPBE are single points on those structures. optB88-vdW is close kin to rev-vdW-DF2, so their agreement shows little, and RPBE has no dispersion, so it binds large fragments too weakly. A star marks what is adsorbed. Each fragment is alone in its cell on a clean face, where a film that grows is crowded and rough. Energies are electronic, with no zero-point energy unless they say so. The slab is Ru80, with its lowest 40 atoms held, in a cell of 1.35 nm² by 25 Å, with a dipole correction. Its k-mesh is 2×2 shifted for structures and 3×3 for energies, which are extrapolated from a Gaussian smearing of 0.2 eV. Each energy had a search for lower electronic states. rev-vdW-DF2's also tested for a magnet, and the other methods have spin only where it found one. Wavenumbers are with the slab held still, so by the reduced mass the stretch of a bond to one of its atoms is too low, by up to about half where that atom is much the lighter. Reactants and products are each at their lowest found, and apart, from runs that aren't among those timed here. Atoms count as bonded within 1.22 times the sum of their covalent radii plus 0.1 Å, and hollows of different stacking aren't told apart.", "search": "The learned potential PET-MAD began 18 scans and 40 guesses with the bonds half made, and refined the lowest, which it also tried at 24 other places. Another learned potential climbed from 32 copies of the lowest tops. DFT tried 4 of the lowest paths, and a lower one may exist. Moves between sites and conformers are taken to be faster than the step. One calculator jumped between all these structures, which is the likely cause of any warning on its trajectory's energy.", "known_errors": ["Against 15 barriers of small molecules on Ru, Rh, Ir and NiAl, derived from measurements (three are those of functionals that match molecular beams, one of them RPBE), the mean absolute error was 0.41 eV (46% of the mean size) in rev-vdW-DF2, 0.50 (55%) in r²SCAN+rVV10, 0.35 (39%) in optB88-vdW and 0.16 (18%) in RPBE. On average rev-vdW-DF2 put the 7 from the gas 0.56 eV (77%) too low, the 5 splittings on the surface 0.29 eV (31%) too low and the 3 recombinations 0.28 eV (22%) too high. In rev-vdW-DF2, 29 differences between them of over 0.2 eV (0.87 on average) were 58% off, and 86% had the right sign. So rev-vdW-DF2 missed our pass mark (0.2 eV and 25%, with differences under 50% off and 85% right in sign). RPBE met it. Trends between faces are barely tested. No measured case had a halogen, a precursor or a large ligand, or was on Mo or a silicide.", "A random 162 steps were searched again on PET-MAD alone, about three times as hard and from another seed. In rev-vdW-DF2 its top was over 0.1 eV lower (about 14% of a typical barrier) in 24, and that much higher in 11. Only 10 of the lower ones were converged saddles that lead to the products, and those were at most 0.5 eV lower.", "As a test of the program alone, VASP made r²SCAN+rVV10 single points on the same structures for 1099 steps of smaller fragments without spin. Its barriers differed from our DFT code's by a mean 0.004 eV (0.6% of their mean size), and by at most 0.03."], "outcome": "The top is a saddle that was converged on DFT's forces, with a negative curvature along its mode. DFT relaxations from its two sides gave the structures before and after it. Those could stop at 0.05 eV/Å, so either may be a shelf and no true minimum.", "top_above_the_reactants_eV": {"rev-vdW-DF2": 0.61, "r²SCAN+rVV10": 0.7, "optB88-vdW": 0.53, "RPBE": 0.73, "range": "0.20 eV, 31% of their mean size (0.17 eV without RPBE)"}, "reaction_energy_eV": {"rev-vdW-DF2": -1.84, "r²SCAN+rVV10": -1.97, "optB88-vdW": -1.83, "RPBE": -1.9, "range": "0.14 eV, 7% of their mean size (0.14 eV without RPBE)", "signs": "agree"}, "rates": {"about": "By transition-state theory, at kT/h over the highest in free energy of the top and the two sides, with no tunnelling, diffusion or count of equivalent paths. Where two fragments meet, a constant is per site, and is to be multiplied by both coverages. The adsorbate's atoms vibrate harmonically on a rigid slab, with imaginary modes and those under 50 cm⁻¹ raised to that, which understates the entropy of what is loosely bound.", "°C": [200, 300, 400], "forward": {"rev-vdW-DF2_zero_point_change_to_the_top_eV": -0.06, "rev-vdW-DF2_prefactor_over_the_top_at_300_°C_per_s": "1.1e+13", "log10_rate_constant_per_s": {"rev-vdW-DF2": [7.1, 8.2, 9.0], "r²SCAN+rVV10": [6.1, 7.4, 8.3], "optB88-vdW": [7.9, 8.9, 9.6], "RPBE": [5.8, 7.1, 8.1], "range": [2.1, 1.8, 1.5], "range_without_RPBE": [1.8, 1.5, 1.3]}}, "backward": {"rev-vdW-DF2_zero_point_change_to_the_top_eV": -0.05, "rev-vdW-DF2_prefactor_over_the_top_at_300_°C_per_s": "4.5e+12", "log10_rate_constant_per_s": {"rev-vdW-DF2": [-13.0, -8.5, -5.3], "r²SCAN+rVV10": [-15.4, -10.4, -7.0], "optB88-vdW": [-12.0, -7.7, -4.6], "RPBE": [-14.9, -10.1, -6.7], "range": [3.4, 2.7, 2.4], "range_without_RPBE": [3.4, 2.7, 2.4]}}}, "in_rev-vdW-DF2": {"apart": {"CH3C(CH2)CHC(CH2)(CH3)O*": "C to 2 Ru; C to 1 Ru (×3); O to 1 Ru", "dmpd*": "C to 1 Ru (×3); C to 2 Ru (×2)", "O*": "O to 2 Ru"}, "along_the_path": {"before": {"eV_against_the_top_on_the_structures_mesh": -0.49, "parting_C11–O19_Å": 1.46, "bonded": "C to 1 Ru (×4); O to 2 Ru"}, "top": {"eV_against_the_top_on_the_structures_mesh": 0.0, "parting_C11–O19_Å": 1.99, "bonded": "C to 1 Ru (×4); O to 3 Ru"}, "after": {"eV_against_the_top_on_the_structures_mesh": -1.26, "parting_C11–O19_Å": 3.63, "bonded": "C to 1 Ru (×5); O to 3 Ru"}}, "at_the_top": {"bonds_to_the_slab_Å": {"C1–Ru(s)": [2.19], "C4–Ru(s)": [2.48], "C9–Ru(s)": [2.11], "C12–Ru(s)": [2.17], "O19–Ru(s)": [2.03, 2.09, 2.33]}, "own_bonds_Å": {"C1–C4": 1.43, "C4–C5": 1.52, "C4–C9": 1.45, "C9–C11": 1.48, "C11–C12": 1.48, "C11–C15": 1.5}, "bader_charge_e": -1.03, "bader_charges_e": {"C1": -0.17, "C4": -0.08, "C5": 0.03, "C9": -0.16, "C11": 0.14, "C12": -0.21, "C15": 0.05, "O19": -0.86}, "work_function_eV": {"clean": 4.87, "with_it": 4.21}, "d_band_centre_of_the_bonded_atoms_when_clean_eV": -1.43, "largest_move_of_a_slab_atom_Å": 0.12, "wavenumbers_cm-1": "370i 75 97 132 145 183 209 211 228 255 289 320 337 362 400 406 441 495 525 538 582 690 717 798 854 879 887 936 963 991 1002 1009 1047 1151 1209 1231 1322 1342 1346 1354 1374 1412 1421 1423 1433 1440 2745 2904 2907 2917 2979 2984 2988 3000 3018 3029 3060", "structure_Å": "C1 0.00 0.00 1.63; H2 0.14 -0.93 2.18; H3 -1.03 0.17 1.28; C4 0.79 1.12 2.01; C5 2.00 0.87 2.89; H6 1.68 0.92 3.95; H7 2.44 -0.13 2.71; H8 2.79 1.62 2.73; C9 0.44 2.52 1.82; H10 1.20 3.19 2.25; C11 -0.86 3.23 1.82; C12 -0.68 4.65 1.45; H13 0.12 5.09 2.10; H14 -1.59 5.25 1.54; C15 -1.91 2.87 2.84; H16 -1.56 3.21 3.83; H17 -2.86 3.37 2.62; H18 -2.06 1.78 2.89; O19 -1.98 2.47 0.38; Ru(s) 1.37 -0.08 -0.08; Ru(s) 1.22 2.61 -0.13; Ru(s) 0.72 5.27 -0.09; Ru(s) -1.15 2.36 -1.47; Ru(s) -3.46 3.46 -0.72; Ru(s) -3.20 0.81 -0.73"}}, "run_times": ["a search for a fragment's poses with the learned potential PET-MAD (99 atoms): 652 s on 16 vCPUs (AMD EPYC).", "a search for a step's saddles with the learned potential PET-MAD (99 atoms): 974 s on 16 vCPUs (Intel Xeon).", "rev-vdW-DF2 search for a saddle and its ends in our DFT code, with the learned potential PET-MAD choosing the steps, 2 runs (99 atoms): 844 to 2,092 s each on 16 vCPUs (Intel Xeon).", "rev-vdW-DF2 relaxation of a slab in our DFT code (80 atoms): 45 s on 16 vCPUs (AMD EPYC).", "rev-vdW-DF2 single point on a slab in our DFT code, with a search for lower electronic states, 3 runs (80 to 99 atoms): 31 to 472 s each on 16 vCPUs (AMD EPYC).", "r²SCAN+rVV10 single point on a slab in our DFT code, with a search for lower electronic states, 2 runs (80 to 99 atoms): 170 to 315 s each on 16 vCPUs (AMD EPYC, Intel Xeon).", "optB88-vdW single point on a slab in our DFT code, with a search for lower electronic states, 2 runs (80 to 99 atoms): 45 to 115 s each on 16 vCPUs (AMD EPYC, Intel Xeon).", "RPBE single point on a slab in our DFT code, with a search for lower electronic states, 2 runs (80 to 99 atoms): 39 to 128 s each on 16 vCPUs (AMD EPYC, Intel Xeon).", "searches for saddles and their ends with a learned potential, and not DFT (99 atoms): 16 s on one shared H100.", "rev-vdW-DF2 force constants of an adsorbate by finite differences in our DFT code, 4 runs (99 atoms): 512 to 1,680 s each on 16 vCPUs (AMD EPYC, Intel Xeon)."]}